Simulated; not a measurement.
{"material": "amorphous SiO₂/largely crystalline HfO₂ with an oxide layer of 75% Nd and 25% Sr", "family": "dipole layers between amorphous silica and largely crystalline hafnia", "design": {"dopant": "Nd", "codopant": "Sr", "share": 25}, "added_cations_1e14_per_cm2": {"Nd": 5.44, "Sr": 1.81}, "method": "Learned potentials made this structure. NEP89 quenched the two films, and PET-MAD relaxed them, and then, with every mass set to 25 u, melted the middle of the stack at 5000 K, held it at 3200 K for 4.5 ps, cooled it to 1400 K in 9 ps and then to 100 K, and relaxed it. r²SCAN in our DFT code at 500 eV (PAW, Γ point, dipole correction) then relaxed it for up to 12 steps, towards 0.12 eV/Å. Atoms tagged 0 stayed where the potentials put them, and those tagged 2 moved as one body. The undoped stacks' and crystalline oxides' values were calculated beforehand in our DFT code, with the same PAW files. A threshold shift is the vacuum step of a blank, which is the same stack with a layer of HfO₂, less this stack's. The learned potential is poor for open 4f shells, so it melted La in place of Nd, and only the DFT relaxation tells the two apart. There Nd is trivalent, with its 4f electrons held in the core, so their levels are left out of the gap.", "check_against_measurements": "This method missed its check: for six elements, differences between mean shifts were 0.32 V off, where 0.25 was allowed and predicting no change gives 0.44. That supports a large change's direction, and not its size. The other quantities are unchecked. No measured shift was compared for Nd. Measured with Sr alone, in other stacks: the most negative of five caps of unknown dose (Kirsch et al., Applied Physics Letters, 2008), whose shifts were 0.25 to 0.6 V in size (Sivasubramani et al., VLSI Symposium 2007).", "limits": "There is no silicon channel, gate metal or fixed charge, and the layer was put at the interface by hand. The potentials have no explicit long-range electrostatics. PET-MAD's energies favour large dipoles more than r²SCAN's do, so it probably exaggerates differences between layers. The slab's free faces can set its gap. The melt's height is fixed by an assumed volume for each oxide, which the added thickness mostly repeats.", "note": "This is one small glass. Its step scatters from glass to glass by 0.6 to 1.2 V, depending on the layer, so only the mean of many is a prediction. A state's shares are as our DFT code divides it among the atoms, and another division would give other shares.", "caution": "Some of these results are doubtful; see the notes after them.", "zero_of_the_shifts": "The blank only adds HfO₂ to HfO₂, which should shift nothing, yet its vacuum step lies 0.26 ± 0.05 V from that of the stack with no layer, for an unknown cause. So the zero of these shifts is unsure by about that much, and those from the blank were mostly more negative than the measured ones.", "threshold_shift_of_all_cells_V": {"mean": -0.916, "standard_error": 0.079, "cells": 127, "mean_from_the_stack_with_no_layer": -0.652}, "r2SCAN": {"vacuum_step_hafnia_less_silica_eV": -1.167, "slab_gap_eV": 3.891, "highest_filled_state_shares": {"O": 0.95, "Si": 0.04, "Hf": 0.0, "Nd": 0.0, "Sr": 0.02}, "lowest_empty_state_shares": {"O": 0.41, "Si": 0.0, "Hf": 0.55, "Nd": 0.03, "Sr": 0.0}, "threshold_shift_V": -0.655, "largest_force_left_eV_per_angstrom": 0.111, "dopants": {"Nd": {"effective_coordination_number": 5.15, "oxygen_bond_angstrom": 2.369, "share_of_its_oxygens_on_Si": 0.46, "share_of_its_oxygens_on_Hf": 0.58}, "Sr": {"effective_coordination_number": 4.57, "oxygen_bond_angstrom": 2.53, "share_of_its_oxygens_on_Si": 0.91, "share_of_its_oxygens_on_Hf": 0.09}}, "Si_O_Si_bridges": 40, "oxygens_on_one_Si": 16, "O_O_bonds": 0}, "structure_from_the_learned_potentials": {"cell_angstrom": [10.5, 10.5, 29.0], "elements": "O O Si O O O O O O Si Si Si Si O O Si O Si O O O Si Si O O Si O O Si O O O O Si O Si Si O O Si O O O O O O O O Si O O O Si O O O O Si Si Si Si O Si Si O O O O O Si O O Hf O O Hf O Hf Hf O O O Hf Hf O O Hf O Hf O Hf O O O Hf O Hf O O O O O Hf O O O O O O O O O O O O O O O O Hf O O Hf Hf O O O Hf O O Hf Hf O O O Hf O O Hf Hf O Hf Hf Hf O O O O O Nd Sr Sr O O O O Nd O O Nd Nd Nd Nd", "tags": "1100100101001000111011101110101010011110011010010110010101100001001110102121212121212111222222121111122122221112111121111112112222112222122121221111111111111111111", "positions_angstrom": [[8.226, 5.856, 12.685], [4.329, 8.548, 9.762], [0.344, 5.976, 6.025], [9.718, 9.804, 5.214], [4.102, 2.411, 12.296], [4.152, 6.838, 7.712], [7.251, 0.693, 5.098], [0.105, 6.418, 13.997], [0.529, 8.757, 7.332], [4.385, 1.074, 11.405], [0.458, 9.596, 8.704], [3.5, 6.407, 6.285], [3.975, 4.024, 11.897], [6.832, 5.11, 6.575], [0.654, 3.058, 7.756], [5.507, 4.121, 6.443], [7.165, 10.494, 9.547], [0.35, 8.444, 11.393], [7.862, 5.719, 8.896], [6.113, 8.684, 7.717], [0.891, 2.602, 10.352], [5.327, 3.037, 9.46], [9.843, 5.948, 12.675], [4.323, 5.068, 5.828], [0.335, 8.86, 15.974], [2.953, 9.142, 10.462], [10.156, 3.306, 15.121], [5.189, 3.599, 7.951], [0.189, 2.079, 8.989], [5.562, 2.706, 5.571], [10.273, 4.444, 12.06], [8.28, 10.356, 7.301], [0.041, 9.306, 12.681], [6.818, 10.139, 7.984], [4.544, 0.043, 5.181], [1.024, 3.428, 11.739], [0.927, 2.426, 14.6], [3.168, 10.488, 11.328], [10.098, 9.035, 9.987], [5.759, 1.071, 5.735], [3.595, 9.379, 7.332], [7.23, 8.842, 13.229], [6.842, 2.682, 9.919], [9.48, 6.137, 6.954], [2.366, 4.288, 11.73], [8.721, 3.647, 7.305], [3.735, 7.748, 5.323], [1.962, 9.376, 9.26], [0.486, 8.895, 5.698], [9.137, 1.856, 9.324], [10.142, 6.978, 11.407], [1.92, 6.02, 6.502], [4.563, 8.34, 8.136], [4.562, 1.623, 9.866], [1.916, 9.595, 5.253], [4.708, 4.178, 10.44], [0.292, 7.362, 5.128], [5.764, 9.602, 13.304], [4.555, 6.894, 16.779], [8.717, 0.44, 5.83], [3.476, 9.358, 5.704], [0.119, 4.393, 5.546], [10.071, 3.192, 6.54], [7.839, 1.414, 10.191], [9.642, 1.796, 5.828], [0.574, 0.648, 8.328], [4.7, 8.376, 13.248], [1.998, 8.168, 11.401], [3.044, 6.814, 16.202], [8.234, 5.179, 7.442], [5.578, 0.194, 12.058], [5.866, 0.78, 7.331], [6.556, 5.856, 22.376], [7.031, 8.403, 19.642], [4.807, 6.97, 22.085], [9.331, 1.928, 16.669], [6.555, 4.483, 23.848], [4.759, 4.848, 19.552], [1.309, 3.193, 23.476], [4.73, 6.771, 18.474], [3.058, 4.484, 23.846], [5.689, 0.004, 14.665], [8.307, 8.443, 23.472], [1.451, 10.36, 16.687], [1.31, 9.698, 21.889], [1.178, 6.819, 18.816], [8.354, 10.023, 19.589], [10.492, 3.108, 19.824], [3.056, 5.856, 22.373], [3.056, 9.733, 23.848], [10.057, 0.61, 22.372], [10.057, 4.486, 23.848], [3.057, 2.043, 23.902], [6.557, 7.293, 23.9], [1.232, 8.414, 19.934], [1.308, 4.447, 21.892], [1.184, 4.811, 19.62], [9.95, 0.635, 20.308], [8.248, 3.278, 17.562], [5.577, 5.811, 16.096], [3.288, 1.214, 17.53], [8.305, 4.448, 21.893], [8.307, 3.192, 23.475], [9.853, 5.649, 20.293], [10.057, 2.045, 23.9], [3.056, 7.292, 23.898], [4.807, 1.721, 22.085], [10.057, 7.296, 23.9], [9.621, 8.412, 19.812], [1.353, 9.939, 18.687], [0.502, 0.908, 15.123], [8.305, 9.697, 21.888], [8.757, 6.504, 17.639], [6.702, 0.694, 20.18], [8.787, 0.325, 17.807], [4.216, 4.181, 17.659], [8.306, 6.972, 22.084], [3.041, 5.503, 20.311], [5.275, 8.311, 16.383], [4.805, 10.246, 16.43], [6.614, 5.681, 20.158], [4.766, 9.768, 18.6], [2.56, 3.169, 17.227], [6.557, 0.607, 22.375], [6.797, 4.031, 14.356], [5.718, 3.086, 19.514], [10.056, 9.736, 23.841], [1.308, 8.443, 23.472], [4.807, 9.694, 21.891], [1.308, 1.724, 22.085], [8.371, 6.818, 19.468], [1.26, 1.479, 19.589], [4.808, 4.445, 21.89], [6.558, 2.043, 23.901], [6.558, 9.734, 23.847], [4.808, 8.44, 23.474], [2.504, 3.126, 19.343], [8.307, 1.724, 22.084], [3.057, 0.607, 22.376], [4.931, 8.332, 19.853], [1.307, 6.973, 22.083], [4.82, 1.28, 19.168], [10.056, 5.858, 22.376], [4.808, 3.192, 23.474], [8.227, 1.292, 11.73], [1.12, 4.512, 17.593], [0.913, 2.363, 12.966], [5.799, 1.312, 17.335], [4.539, 5.111, 12.897], [8.192, 3.107, 19.91], [7.809, 7.317, 10.437], [2.439, 8.029, 14.079], [3.007, 9.867, 15.628], [3.102, 8.216, 20.436], [0.766, 1.74, 17.551], [3.104, 0.81, 20.305], [6.136, 6.333, 13.912], [2.316, 2.912, 15.232], [8.295, 1.355, 15.065], [6.19, 3.491, 16.416], [0.338, 6.468, 16.564], [9.102, 9.758, 14.392], [8.373, 3.019, 13.284]]}, "structure_after_r2SCAN": {"cell_angstrom": [10.5, 10.5, 29.0], "elements": "O O Si O O O O O O Si Si Si Si O O Si O Si O O O Si Si O O Si O O Si O O O O Si O Si Si O O Si O O O O O O O O Si O O O Si O O O O Si Si Si Si O Si Si O O O O O Si O O Hf O O Hf O Hf Hf O O O Hf Hf O O Hf O Hf O Hf O O O Hf O Hf O O O O O Hf O O O O O O O O O O O O O O O O Hf O O Hf Hf O O O Hf O O Hf Hf O O O Hf O O Hf Hf O Hf Hf Hf O O O O O Nd Sr Sr O O O O Nd O O Nd Nd Nd Nd", "tags": "1100100101001000111011101110101010011110011010010110010101100001001110102121212121212111222222121111122122221112111121111112112222112222122121221111111111111111111", "positions_angstrom": [[8.33, 5.643, 12.782], [4.302, 8.538, 9.752], [0.344, 5.976, 6.025], [9.718, 9.804, 5.214], [4.192, 2.324, 12.313], [4.152, 6.838, 7.712], [7.251, 0.693, 5.098], [0.362, 6.053, 13.755], [0.529, 8.757, 7.332], [4.398, 0.998, 11.37], [0.458, 9.596, 8.704], [3.5, 6.407, 6.285], [3.983, 3.933, 11.934], [6.832, 5.11, 6.575], [0.654, 3.058, 7.756], [5.507, 4.121, 6.443], [7.183, 10.48, 9.533], [0.279, 8.334, 11.317], [7.865, 5.716, 8.895], [6.113, 8.684, 7.717], [1.099, 2.538, 10.211], [5.321, 3.006, 9.454], [9.917, 5.745, 12.511], [4.323, 5.068, 5.828], [-0.089, 8.484, 15.703], [2.926, 9.112, 10.473], [10.12, 2.986, 14.906], [5.189, 3.599, 7.951], [0.215, 2.068, 8.966], [5.562, 2.706, 5.571], [10.245, 4.26, 11.817], [8.28, 10.356, 7.301], [-0.191, 9.166, 12.553], [6.818, 10.139, 7.984], [4.544, 0.043, 5.181], [1.041, 3.278, 11.623], [0.813, 2.028, 14.323], [3.14, 10.458, 11.337], [10.066, 8.95, 9.91], [5.759, 1.071, 5.735], [3.595, 9.379, 7.332], [7.27, 8.573, 12.834], [6.846, 2.649, 9.879], [9.48, 6.137, 6.954], [2.361, 4.149, 11.811], [8.721, 3.647, 7.305], [3.735, 7.748, 5.323], [1.954, 9.398, 9.267], [0.486, 8.895, 5.698], [9.182, 1.888, 9.391], [10.121, 6.834, 11.284], [1.92, 6.02, 6.502], [4.563, 8.34, 8.136], [4.552, 1.59, 9.844], [1.916, 9.595, 5.253], [4.712, 4.119, 10.479], [0.292, 7.362, 5.128], [5.778, 9.268, 12.977], [4.353, 6.286, 16.495], [8.717, 0.44, 5.83], [3.476, 9.358, 5.704], [0.119, 4.393, 5.546], [10.071, 3.192, 6.54], [7.847, 1.391, 10.174], [9.642, 1.796, 5.828], [0.574, 0.648, 8.328], [4.784, 8.02, 12.787], [1.936, 8.108, 11.354], [2.83, 6.184, 15.964], [8.234, 5.179, 7.442], [5.579, 0.035, 11.922], [5.866, 0.78, 7.331], [6.293, 5.257, 21.96], [6.796, 7.824, 19.168], [4.544, 6.37, 21.67], [9.156, 1.69, 16.482], [6.292, 3.884, 23.433], [4.539, 4.257, 19.192], [1.046, 2.593, 23.061], [4.511, 6.226, 18.163], [2.795, 3.884, 23.431], [5.706, -0.538, 14.455], [8.044, 7.844, 23.056], [1.232, 9.854, 16.236], [1.047, 9.099, 21.474], [0.936, 6.284, 18.455], [8.109, 9.465, 19.179], [10.179, 2.523, 19.303], [2.793, 5.257, 21.958], [2.794, 9.134, 23.432], [9.794, 0.01, 21.956], [9.794, 3.887, 23.433], [2.794, 1.443, 23.487], [6.294, 6.693, 23.485], [0.989, 7.906, 19.522], [1.046, 3.848, 21.477], [0.91, 4.256, 19.203], [9.73, 0.015, 19.921], [7.908, 2.962, 17.269], [5.427, 5.218, 15.887], [3.071, 0.633, 17.113], [8.042, 3.848, 21.478], [8.044, 2.593, 23.06], [9.58, 5.07, 19.872], [9.794, 1.445, 23.485], [2.793, 6.693, 23.483], [4.544, 1.122, 21.67], [9.794, 6.696, 23.484], [9.368, 7.848, 19.394], [1.12, 9.393, 18.237], [0.315, 0.52, 14.746], [8.042, 9.098, 21.472], [8.642, 6.052, 17.162], [6.441, 0.088, 19.788], [8.518, 0.049, 17.523], [4.079, 3.544, 17.31], [8.044, 6.373, 21.669], [2.79, 4.91, 19.899], [5.032, 7.677, 15.916], [4.562, 9.669, 16.074], [6.412, 5.06, 19.743], [4.542, 9.187, 18.17], [2.38, 2.627, 16.895], [6.294, 0.008, 21.96], [6.64, 3.758, 13.999], [5.476, 2.481, 19.232], [9.793, 9.136, 23.426], [1.045, 7.844, 23.057], [4.544, 9.095, 21.476], [1.046, 1.125, 21.67], [8.148, 6.25, 18.982], [0.998, 0.901, 19.185], [4.545, 3.846, 21.475], [6.295, 1.443, 23.486], [6.295, 9.134, 23.432], [4.544, 7.841, 23.059], [2.244, 2.547, 18.98], [8.044, 1.124, 21.669], [2.794, 0.008, 21.961], [4.683, 7.813, 19.497], [1.044, 6.373, 21.668], [4.578, 0.727, 18.762], [9.793, 5.259, 21.961], [4.545, 2.592, 23.058], [8.185, 1.211, 11.712], [0.939, 4.002, 17.193], [0.774, 2.106, 12.704], [5.539, 0.784, 16.958], [4.412, 5.104, 12.919], [7.86, 2.546, 19.559], [7.749, 7.37, 10.435], [2.729, 7.132, 13.661], [2.796, 9.231, 15.231], [2.848, 7.638, 20.044], [0.611, 1.229, 17.161], [2.848, 0.211, 19.893], [6.217, 6.043, 13.894], [2.253, 2.396, 14.9], [8.094, 1.258, 14.879], [5.991, 2.9, 15.959], [0.278, 6.062, 16.208], [8.882, 9.601, 14.195], [8.43, 2.931, 13.144]]}, "notes_on_the_results": {"known_limit": "Where our DFT code holds a lanthanide's 4f shell in the core, it uses pslibrary's PAW files with an added f projector. That projector was set by agreement with VASP, so a repeat in VASP isn't wholly independent. "}, "run_times": ["melt and quench of 2 cells with the learned potential PET-MAD, 64 runs (163 atoms): 2,033 to 6,012 s each on 4 vCPUs (AMD EPYC, Intel Xeon).", "r²SCAN relaxation in our DFT code, 127 runs (163 atoms): 137 to 803 s each on 16 vCPUs (AMD EPYC, Intel Xeon).", "HSE06 single point in our DFT code, 4 runs (163 atoms): 498 to 912 s each on 16 vCPUs (AMD EPYC, Intel Xeon)."]}